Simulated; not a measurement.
{"formula": "CaAg2GaF8", "space_group": "P2/m", "property": "phonon spectrum", "method": {"name": "harmonic phonons by finite displacements in r²SCAN", "program": "The DFT code for the forces and phonopy 4.13 for the interpolation, with our own scripts for the force constants and sums", "known_error": "In our tests of r²SCAN on magnetic insulators, mostly with a U, the highest optical frequency at Γ, without any longitudinal shift, was typically 1% from the measured one and at worst 35% (17 crystals), and the entropy, which lacks the spins' part, up to 22% too low (4)."}, "notes": ["The force constants are from frozen waves at 8 distinct wavevectors, on a superlattice that is at least 9 Å across. 2 further waves were calculated apart, and the interpolation doesn't use them.", "The LO–TO splitting is from Born charges and ε∞ found by perturbation theory with PBEsol+U, on the crystal as relaxed in PBEsol+U, with a U of 5 eV on Ag, so the longitudinal modes and the highest frequency are less sure than the rest.", "The optical frequencies at Γ are without the shift of the longitudinal modes.", "The sums over the modes are given whether or not the crystal survives to each temperature, and leave out anharmonicity, thermal expansion and the spins' part.", "An instability between the calculated wavevectors could be missed, as could a weak one to a uniform strain.", "The Debye temperature is that of a Debye spectrum with the same mean frequency, and can lie far from the usual one, which rests on the sound waves.", "The dispersion's lines are in the reciprocal axes of the conventional cell, and run from Γ up to the wave that doubles the primitive cell. A point with * is interpolated, which is least sure for the lowest branches, and can make a real mode imaginary. At ζ = 0 the longitudinal modes have their shift for that direction. On a superlattice under 10 Å across, a low mode with * can be off by half or more, as one was in our test of HfVGe. Here the interpolation may well make the lowest modes too soft.", "Wavevectors q are in the reciprocal axes of the conventional cell.", "The remaining notes are on the crystal's structure and ground state.", "r²SCAN can choose the wrong magnetic order, or give one to a crystal that really has none."], "caution": "Some of these results are doubtful; see the notes after them.", "values": {"has_imaginary_modes": null, "highest_frequency_cm-1": 534, "optical_frequencies_at_gamma_cm-1": [53, 67, 79, 83, 84, 99, 116, 130, 139, 146, 164, 173, 181, 190, 208, 225, 233, 255, 273, 285, 306, 320, 321, 331, 340, 345, 352, 371, 418, 429, 449, 490, 531], "highest_longitudinal_frequency_at_gamma_cm-1": 534, "frequencies_at_zone_boundary_cm-1": {"q = (1/2, 1/2, 0)": [9, 44, 64, 64, 75, 87, 98, 98, 119, 123, 124, 130, 167, 171, 173, 197, 222, 226, 242, 243, 252, 264, 267, 270, 308, 317, 320, 328, 373, 384, 393, 431, 437, 445, 498, 526], "q = (1/2, 1/2, 1/2)": [11, 42, 58, 70, 70, 82, 83, 106, 117, 118, 120, 144, 161, 161, 179, 199, 202, 221, 233, 246, 249, 274, 289, 295, 299, 313, 335, 344, 356, 368, 392, 413, 433, 446, 499, 525], "q = (1/2, 0, 1/2)": [20, 36, 47, 47, 58, 72, 85, 88, 100, 124, 128, 144, 147, 163, 166, 183, 204, 220, 225, 228, 237, 286, 303, 316, 327, 329, 329, 331, 342, 359, 408, 433, 443, 452, 486, 523], "q = (0, 1/2, 0)": [26, 37, 42, 53, 70, 79, 88, 109, 119, 126, 128, 129, 144, 173, 192, 195, 199, 217, 225, 247, 258, 265, 272, 287, 289, 319, 343, 350, 357, 365, 387, 421, 429, 448, 524, 534], "q = (1/2, 0, 0)": [42, 55, 57, 69, 72, 73, 79, 83, 92, 104, 117, 127, 149, 152, 165, 206, 216, 217, 235, 237, 266, 279, 283, 287, 316, 319, 328, 340, 354, 377, 387, 411, 447, 490, 508, 524], "q = (0, 1/2, 1/2)": [46, 64, 70, 76, 77, 78, 82, 87, 112, 118, 135, 136, 171, 176, 180, 185, 222, 226, 247, 248, 250, 266, 266, 273, 303, 316, 322, 334, 370, 377, 388, 435, 437, 451, 494, 529], "q = (0, 0, 1/2)": [50, 52, 53, 58, 66, 81, 88, 99, 103, 105, 114, 125, 151, 157, 161, 199, 209, 222, 229, 247, 254, 273, 282, 297, 318, 318, 329, 338, 356, 364, 386, 411, 441, 487, 527, 527]}, "dispersion_cm-1": {"(ζ, 0, 0)": {"ζ = 0": [0, 0, 0, 53, 79, 80, 83, 84, 108, 128, 130, 140, 146, 164, 173, 181, 190, 211, 225, 233, 255, 285, 286, 316, 320, 321, 331, 345, 352, 362, 371, 418, 449, 490, 503, 531], "ζ = 1/4*": [31, 33, 44, 53, 77, 80, 81, 90, 104, 110, 121, 133, 143, 157, 168, 192, 212, 223, 230, 234, 249, 283, 284, 310, 313, 325, 328, 335, 354, 371, 384, 414, 447, 490, 505, 528], "ζ = 1/2": [42, 55, 57, 69, 72, 73, 79, 83, 92, 104, 117, 127, 149, 152, 165, 206, 216, 217, 235, 237, 266, 279, 283, 287, 316, 319, 328, 340, 354, 377, 387, 411, 447, 490, 508, 524]}, "(0, ζ, 0)": {"ζ = 0": [0, 0, 0, 53, 67, 79, 83, 98, 99, 116, 130, 139, 146, 170, 181, 190, 208, 225, 233, 255, 273, 285, 296, 306, 320, 329, 339, 345, 352, 371, 402, 418, 429, 449, 531, 534], "ζ = 1/4*": [8, 16, 43, 52, 66, 70, 90, 98, 115, 120, 131, 132, 137, 170, 184, 193, 210, 235, 245, 245, 261, 267, 268, 298, 312, 319, 342, 352, 356, 376, 388, 420, 429, 448, 527, 533], "ζ = 1/2": [26, 37, 42, 53, 70, 79, 88, 109, 119, 126, 128, 129, 144, 173, 192, 195, 199, 217, 225, 247, 258, 265, 272, 287, 289, 319, 343, 350, 357, 365, 387, 421, 429, 448, 524, 534]}, "(0, 0, ζ)": {"ζ = 0": [0, 0, 0, 53, 68, 79, 83, 84, 99, 117, 130, 146, 152, 164, 173, 183, 190, 219, 225, 233, 255, 276, 285, 313, 320, 321, 331, 345, 352, 362, 371, 418, 431, 490, 524, 531], "ζ = 1/4*": [25, 34, 43, 57, 77, 79, 79, 93, 104, 108, 121, 136, 140, 166, 169, 192, 210, 220, 224, 232, 256, 275, 284, 310, 315, 324, 330, 335, 354, 364, 380, 415, 436, 489, 525, 530], "ζ = 1/2": [50, 52, 53, 58, 66, 81, 88, 99, 103, 105, 114, 125, 151, 157, 161, 199, 209, 222, 229, 247, 254, 273, 282, 297, 318, 318, 329, 338, 356, 364, 386, 411, 441, 487, 527, 527]}}, "density_of_states": {"bin_width_cm-1": 40, "percent_of_modes": [3, 12, 13, 8, 7, 10, 9, 8, 9, 6, 5, 3, 3, 3]}, "mean_frequency_cm-1": 235, "mean_frequency_by_element_cm-1": {"Ag": 114, "Ca": 211, "Ga": 249, "F": 267}, "debye_temperature_of_the_mean_frequency_K": 452, "widest_gap_cm-1": 0, "zero_point_energy_meV_per_atom": 43.8, "vibrational_free_energy_meV_per_atom": {"50 K": 43, "100 K": 39, "200 K": 23, "298 K": -3, "600 K": -122, "1000 K": -338}, "vibrational_entropy_J_per_K_mol_atoms": {"50 K": 3.9, "100 K": 10.0, "200 K": 21.0, "298 K": 29.2, "600 K": 45.4, "1000 K": 57.9}, "isochoric_heat_capacity_J_per_K_mol_atoms": {"50 K": 6.0, "100 K": 12.1, "200 K": 19.1, "298 K": 21.9, "600 K": 24.1, "1000 K": 24.6}, "isochoric_specific_heat_at_298_K_J_per_g_K": 0.549, "mean_on_site_force_constant_N_per_m": {"Ag": 123, "Ca": 135, "Ga": 342, "F": 100}, "rms_displacement_along_one_axis_at_298_K_Å": null, "rms_displacement_along_one_axis_at_0_K_Å": null, "rms_displacement_by_axis_at_298_K_Å": null}, "structure": {"cell": {"a": 4.952, "b": 6.7, "c": 5.233, "beta": 94.07}, "sites": [["Ag", "2i", 0, 0.2645, 0], ["Ca", "1g", 0.5, 0, 0.5], ["Ga", "1h", 0.5, 0.5, 0.5], ["F", "2m", 0.1347, 0, 0.2265], ["F", "2n", 0.1801, 0.5, 0.2725], ["F", "4o", 0.3631, 0.2888, 0.6954]], "relaxed_in": "r²SCAN", "starting_structure": "a calculated one from the Alexandria database"}, "ground_state": {"method": "r²SCAN", "program": "dft", "energy_above_hull_meV_per_atom": 55, "magnetic_order": "ferromagnetic", "kind_of_order_is_decided_in_this_method": false}, "notes_on_the_results": {"notes": ["No mode is imaginary at the wavevectors that were calculated. Between them the interpolation dips to 32i cm⁻¹ in a few modes, which is probably its own error. Calculated directly at q = (2/5, 1/5, −1/5), where it gave 28i, the lowest mode is 22 cm⁻¹. At its other dips, calculated directly, the lowest mode is 26 cm⁻¹ at q = (1/2, 1/4, −1/2) and 14 cm⁻¹ at q = (1/6, 0, −1/6). The interpolation dips at q = (0, 1/6, 0) too, where there is no direct result.", "The mode of 9 cm⁻¹ at q = (1/2, 1/2, 0) is within the calculation's noise of zero, and so might be imaginary.", "The zone's boundary is listed only where a wave doubles the cell. The softest mode there has 61% of its kinetic energy on F and 38% on Ca. F moves furthest.", "The spectrum has no gap wider than 6 cm⁻¹.", "The displacements are unsettled and may be far off, and the sums at 50 to 200 K are less sure than the rest, since they rest on the longest waves, which the interpolation makes too soft.", "The forces are those of its calculated ferromagnetic order at 0 K.", "The remaining notes are on the crystal's structure and ground state.", "The magnetic order is undecided, since the lowest states are too close to rank with confidence.", "Without a U, the gap in r²SCAN of a compound with moments on an open d shell can be several times too narrow."]}, "run_times": {"this_property": ["r²SCAN single point, 145 runs (spin-polarised): from 14 s (12 atoms, 288 k-points) to 5.1 min (60 atoms, 75 k-points) on 16 vCPUs (AMD EPYC), summing to 3.8 h.", "PBEsol+U single point, 4 runs (12 atoms, spin-polarised): from 7 s (36 k-points, light settings) to 12 s (60 k-points) on 4 vCPUs (AMD EPYC), summing to 39 s.", "PBEsol+U single point (12 atoms, 256 k-points, spin-polarised): 11 s on 16 vCPUs (AMD EPYC).", "PBEsol+U search for the lowest filling of the orbitals, 2 runs (12 atoms, spin-polarised, light settings): 7 s (20 k-points) and 7 s (16 k-points) on 4 vCPUs (AMD EPYC).", "PBEsol+U relaxation, 3 runs (12 atoms, spin-polarised): from 8 s (96 k-points, 2 steps) to 22 s (108 k-points, 11 steps) on 16 vCPUs (AMD EPYC), summing to 46 s.", "PBEsol+U single point with band energies, 2 runs (12 atoms, 224 k-points, spin-polarised): 15 s (bands at 72 k-points) and 21 s (bands at 224 k-points) on 16 vCPUs (AMD EPYC).", "PBEsol+U DFPT permittivity and Born charges with their ground state (12 atoms, 224 k-points, further k-points of its own for the field's response, spin-polarised): 92 s on 16 vCPUs (AMD EPYC).", "phonopy, phonon spectrum and thermal properties from given force constants (12 atoms): 4 s on 4 vCPUs (AMD EPYC).", "phonopy, phonon density of states from given force constants (12 atoms): 3 s on 4 vCPUs (AMD EPYC).", "phonopy, phonon dispersion from given force constants (12 atoms): 1 s on 4 vCPUs (AMD EPYC).", "Together these used 61 vCPU-hours."]}}